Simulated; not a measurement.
{"formula": "CsRb2CoCl5", "space_group": "I4/mcm", "property": "effective masses", "method": {"name": "r²SCAN+U+rVV10 without spin–orbit coupling or phonons, as the bare bands' conductivity masses, averaged over each edge's carriers at 300 K", "program": "The DFT code and BoltzTraP2 26.3.1"}, "notes": ["A carrier's mass is the harmonic mean over directions.", "The distance to the next band is the least at one k-point, among the states within 0.1 eV of the edge.", "The moments are held in their order, which a real crystal may have lost at 300 K. Another order, even of nearly the same energy, can halve or double a heavy mass.", "Values are capped at 50 mₑ. A heavier mass is only rough, and the interpolation's noise can make it far too light.", "These masses can depend strongly on the U, and with the same U two codes differed by a quarter in one of our tests. Real carriers in such a crystal may hop as small polarons, which are left out.", "Coordinates of k are in the reciprocal axes of the conventional cell.", "The remaining notes are on the crystal's structure and ground state.", "In our tests on five chlorides and bromides, the gap in r²SCAN with a U was up to 1.5 eV too narrow.", "r²SCAN+U+rVV10 can choose the wrong magnetic order, or give one to a crystal that really has none."], "caution": "Some of these results are doubtful; see the notes after them.", "structure": {"cell": {"a": 8.762, "c": 14.239}, "sites": [["Cs", "4a", 0, 0, 0.25], ["Rb", "8h", 0.1616, 0.6616, 0], ["Co", "4b", 0, 0.5, 0.25], ["Cl", "4c", 0, 0, 0], ["Cl", "16l", 0.1434, 0.6434, 0.349]], "relaxed_in": "r²SCAN+U+rVV10 (U = 2.3 eV on Co)", "starting_structure": "a calculated one from the Alexandria database"}, "values": {"electron_mass_mₑ": "over 50", "electron_masses_by_direction_mₑ": {"in the ab plane": "over 50", "along c": "over 50"}, "electron_density_of_states_mass_mₑ": 21, "effective_density_of_conduction_states_at_300_K_per_cm3": 2.5e+21, "conduction_bottom_at": "zone-boundary point k = (0, 0, 1)", "distance_to_the_next_conduction_band_of_its_spin_eV": 0.04, "hole_mass_mₑ": 7.8, "hole_masses_by_direction_mₑ": {"in the ab plane": 11, "along c": 4.9}, "hole_density_of_states_mass_mₑ": 12, "effective_density_of_valence_states_at_300_K_per_cm3": 1e+21, "valence_top_at": "zone-boundary point k = (0, 0, 1)", "distance_to_the_next_valence_band_of_its_spin_eV": 0.0}, "ground_state": {"method": "r²SCAN+U+rVV10", "program": "dft", "energy_above_hull_meV_per_atom": 0, "magnetic_order": "antiferromagnetic", "kind_of_order_is_decided_in_this_method": false}, "notes_on_the_results": {"notes": ["Electrons, whose edge lies at the zone-boundary point k = (0, 0, 1): 370 mₑ in the ab plane and 180 along c, with a harmonic mean of 270. Their density-of-states mass, with all bands and valleys, is 21.3 mₑ. At the edge's own wavevector, the next band of its spin lies 0.10 eV higher. Among the states within 0.1 eV of the edge, that vertical distance falls to about 0.04 eV.", "HSE06 puts the valence top at zone-boundary point k = (0.5, 0.5, 0), so the holes' masses may differ from these.", "The remaining notes are on the crystal's structure and ground state.", "The magnetic order is undecided, since the lowest states are too close to rank with confidence.", "The gap depends on the order: in r²SCAN+U+rVV10 and on the same k-points, another state, with a net moment of 3.0 μB per formula unit, has a gap that is 0.11 eV narrower."], "on_the_method": {"known_error": "We have no test on magnets or on bands as narrow as its electrons' and holes', whose masses depend strongly on the functional and the U, and whose real carriers often hop as small polarons."}}, "run_times": {"this_property": ["r²SCAN+U+rVV10 single point with band energies, 5 runs (18 atoms, 75 k-points, spin-polarised): from 34 s (bands at 18 k-points) to 4.4 min (bands at 320 k-points) on 16 vCPUs (Intel Xeon), summing to 11 min.", "BoltzTraP2, band interpolation and Boltzmann transport (18 atoms, 22 bands, 252 irreducible k-points): 7 s on 4 vCPUs (Intel Xeon).", "Together these used 2.9 vCPU-hours."]}}